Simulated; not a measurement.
{"formula": "C18H34MgN4O14", "space_group": "P-1", "property": "effective masses", "method": {"name": "r²SCAN+rVV10 without spin–orbit coupling or phonons, as the bare bands' conductivity masses, averaged over each edge's carriers at 300 K", "program": "The DFT code and BoltzTraP2 26.3.1"}, "notes": ["A carrier's mass is the harmonic mean over directions.", "The distance to the next band is the least at one k-point, among the states within 0.1 eV of the edge.", "A density-of-states mass gives the effective density of states at 300 K, and can lie under the conductivity mass where a band isn't parabolic.", "Values are capped at 50 mₑ. A heavier mass is only rough, and the interpolation's noise can make it far too light.", "Coordinates of k are in the reciprocal axes of the conventional cell.", "The remaining notes are on the crystal's structure and ground state.", "In a crystal of molecules, the gap in r²SCAN+rVV10 was typically 35 to 45% narrower than by G₀W₀ in our tests."], "values": {"electron_mass_mₑ": 8.0, "electron_masses_by_direction_mₑ": {"at 15° from b": 3.7, "at 16° from the normal to the bc plane": 10, "normal to the ab plane": "over 50"}, "electron_density_of_states_mass_mₑ": 6.5, "effective_density_of_conduction_states_at_300_K_per_cm3": 4.1e+20, "conduction_bottom_at": "zone-boundary point k = (0, 0.5, 0)", "distance_to_the_next_conduction_band_eV": 0.19, "hole_mass_mₑ": 10, "hole_masses_by_direction_mₑ": {"at 6° from a": 4.4, "at 8° from the normal to the ac plane": 15, "normal to the ab plane": "over 50"}, "hole_density_of_states_mass_mₑ": 7.8, "effective_density_of_valence_states_at_300_K_per_cm3": 5.4e+20, "valence_top_at": "zone-boundary point k = (0.5, −0.5, 0)", "distance_to_the_next_valence_band_eV": 0.14}, "structure": {"cell": {"a": 7.313, "b": 9.026, "c": 10.283, "alpha": 92.89, "beta": 94.08, "gamma": 113.22}, "sites": [["N", "2i", 0.1811, 0.9626, 0.3699], ["N", "2i", 0.2543, 0.1914, 0.5103], ["H", "2i", 0.0767, 0.6666, 0.9355], ["H", "2i", 0.11, 0.7592, 0.244], ["H", "2i", 0.1408, 0.507, 0.1199], ["H", "2i", 0.1426, 0.0221, 0.2961], ["H", "2i", 0.1865, 0.6006, 0.4174], ["H", "2i", 0.1788, 0.5973, 0.6859], ["H", "2i", 0.2312, 0.252, 0.433], ["H", "2i", 0.3188, 0.9062, 0.0445], ["H", "2i", 0.3206, 0.2549, 0.5984], ["H", "2i", 0.3264, 0.0177, 0.6909], ["H", "2i", 0.3516, 0.7815, 0.77], ["H", "2i", 0.3652, 0.6568, 0.9907], ["H", "2i", 0.3887, 0.0884, 1.0094], ["H", "2i", 0.3928, 0.4092, 0.7963], ["H", "2i", 0.4301, 0.6731, 0.6538], ["H", "2i", 0.4131, 0.5419, 0.2783], ["H", "2i", 0.4624, 0.7292, 0.1314], ["Mg", "1a", 0, 0, 0], ["C", "2i", 0.0853, 0.3789, 0.088], ["C", "2i", 0.1222, 0.2859, 0.199], ["C", "2i", 0.1611, 0.808, 0.3444], ["C", "2i", 0.1713, 0.3527, 0.9624], ["C", "2i", 0.2018, 0.7236, 0.4404], ["C", "2i", 0.2406, 0.0408, 0.4917], ["C", "2i", 0.264, 0.7993, 0.5694], ["C", "2i", 0.2824, 0.956, 0.5934], ["C", "2i", 0.3085, 0.7089, 0.6762], ["O", "2i", 0.0589, 0.1338, 0.1805], ["O", "2i", 0.1294, 0.2101, 0.9165], ["O", "2i", 0.2126, 0.3663, 0.3045], ["O", "2i", 0.2765, 0.4756, 0.9078], ["O", "2i", 0.2787, 0.9975, 0.0411], ["O", "2i", 0.4151, 0.7593, 0.0483], ["O", "2i", 0.4706, 0.3645, 0.7436]], "relaxed_in": "r²SCAN+rVV10", "starting_structure": "a measured one from the Crystallography Open Database"}, "ground_state": {"method": "r²SCAN+rVV10", "program": "dft", "energy_above_hull_meV_per_atom": 88, "magnetic_order": "none"}, "notes_on_the_results": {"notes": ["Electrons, whose edge lies at the zone-boundary point k = (0, 0.5, 0): 3.69 mₑ at 15° from b, 10.1 at 16° from the normal to the bc plane and 350 normal to the ab plane, with a harmonic mean of 8.05. Their density-of-states mass, with all bands and valleys, is 6.48 mₑ. At the edge's own wavevector, the next band lies 0.37 eV higher. Among the states within 0.1 eV of the edge, that vertical distance falls to about 0.19 eV.", "Holes, whose edge lies at the zone-boundary point k = (0.5, −0.5, 0): 4.41 mₑ at 6° from a, 14.7 at 8° from the normal to the ac plane and 1900 normal to the ab plane, with a harmonic mean of 10.2. Their density-of-states mass, with all bands and valleys, is 7.77 mₑ. At the edge's own wavevector, the next band lies 0.29 eV lower. Among the states within 0.1 eV of the edge, that vertical distance falls to about 0.14 eV.", "The remaining notes are on the crystal's structure and ground state.", "Its volume ends 5% smaller than in the measured structure from which it began. The calculation leaves out thermal and zero-point expansion."], "on_the_method": {"known_error": "We have no test on crystals of molecules or on bands as narrow as its electrons' and holes', whose masses depend strongly on the functional, and whose real carriers often hop as small polarons."}}, "run_times": {"this_property": ["r²SCAN+rVV10 single point with band energies, 4 runs (71 atoms, 18 k-points): from 15 s (bands at 46 k-points) to 85 s (bands at 320 k-points) on 16 vCPUs, summing to 2.9 min.", "BoltzTraP2, band interpolation and Boltzmann transport (71 atoms, 4 bands, 300 irreducible k-points): 2 s on 4 vCPUs (Intel Xeon).", "Together these used 47 vCPU-minutes."]}}